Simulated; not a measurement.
{"formula": "Sr2CuF6", "space_group": "Cmce", "property": "Bader charges", "method": {"name": "r²SCAN, with Bader's analysis of the density", "program": "our DFT code", "known_error": "In our tests on over 100 crystals, our DFT code's and VASP's mean charges of an element differed by 0.01 e in the median, and by about 0.3 e at most, in perchlorates, where our DFT code's match a calculation with all the electrons."}, "notes": ["Sites are numbered by element in the order of the structure's list, and are given only where an element's atoms differ by 0.05 e or more.", "A Bader charge is not an oxidation state: in a salt it's usually smaller, and in an alloy it also counts how the atoms share the space.", "Our own script averages the atoms' charges, and gives any maximum of the density on a bond between two like atoms of a non-metal or metalloid to those atoms.", "The remaining notes are on the crystal's structure and ground state.", "r²SCAN can choose the wrong magnetic order, or give one to a crystal that really has none."], "caution": "The crystal's structure or ground state is in some doubt; see the notes after the results.", "structure": {"cell": {"a": 16.401, "b": 5.72, "c": 5.716}, "sites": [["Sr", "8d", 0.3384, 0, 0], ["Cu", "4a", 0, 0, 0], ["F", "8e", 0.25, 0.2564, 0.25], ["F", "16g", 0.0805, 0.1667, 0.1671]], "relaxed_in": "r²SCAN", "starting_structure": "a measured one from the Crystallography Open Database"}, "values": {"mean_charges_e": {"Sr": 1.73, "Cu": 1.37, "F": -0.81}, "charges_of_unlike_sites_e": {"F1": -0.85, "F2": -0.78}, "mean_basin_volumes_Å3": {"Sr": 16.2, "Cu": 11.1, "F": 15.0}}, "ground_state": {"method": "r²SCAN", "program": "our DFT code", "energy_above_hull_meV_per_atom": 2, "magnetic_order": "ferromagnetic", "kind_of_order_is_decided_in_this_method": false}, "notes_on_the_results": {"notes": ["The remaining notes are on the crystal's structure and ground state.", "Learned potentials relaxed some other structures of this formula and put them higher, and DFT didn't calculate them, so one may still be lower.", "The magnetic order is undecided, since the lowest states are too close to rank with confidence.", "Without a U, the gap in r²SCAN of a compound with moments on an open d shell can be several times too narrow."]}, "run_times": {"this_property": ["Our DFT code, r²SCAN single point with Bader charges (18 atoms, 160 k-points, spin-polarised): 14 s on 16 vCPUs (AMD EPYC)."]}}